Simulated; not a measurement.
{"formula": "Mn2NbV3O12", "space_group": "P1", "property": "orbital make-up of the electronic states", "method": {"name": "r²SCAN+U (U = 1.7 eV on Mn and 1 eV on V), with Löwdin's projections of the states", "program": "our DFT code", "known_error": "In our tests on eleven compounds of Cr to Ni, VASP's U, which acts on other orbitals than our DFT code's, gave the d states 1 to 9 points more of the valence edge, in one made the lowest empty state another band's, and moved the d states' centre up by up to 0.4 eV and the anion's p down by up to 0.6 in the five where those were compared, while another choice of orbitals often changes a share by 10 to 60% of itself."}, "notes": ["Our DFT code projects the states on free atoms' orbitals, made orthogonal by Löwdin's method, and our own script averages over energy, so counts and shares are approximate.", "A shell's centre is the mean energy of the middle 80% of its filled states, over all its element's atoms, and its marks are the means around their 10% and 90% points. Its count includes its share of the bonds, so a formally empty shell has one too.", "What a shell has below the lowest energy that is counted, as in the 2s bands of N, O and F, is left out, so its count can be short.", "Energies are from the valence-band top, and states are counted down to −12 eV. A shell may have gaps between its marks, so its centre is a mean and needn't be a level. Weight in a distant band can pull a mark far out, and the centre too.", "The U lowers the filled states of the shell that it acts on and raises the empty ones, so these figures depend on its size.", "The shares of the highest filled and the lowest empty state are means over any states that are degenerate with them. Those within 0.3 eV can differ, since a flatter band nearby can outweigh that state.", "The rest of the states lies in shells that aren't named, such as most elements' outer s, or in no orbital, as between the atoms. Most metals' empty p shells aren't projected on, so their neighbours' counts and shares take in part of that weight.", "The remaining notes are on the crystal's structure and ground state.", "In our tests on oxides of divalent Mn or Ni, the gap in r²SCAN with a U was mostly too narrow, by up to 1.8 eV.", "r²SCAN+U can choose the wrong magnetic order, or give one to a crystal that really has none."], "caution": "The crystal's structure or ground state is in some doubt; see the notes after the results.", "values": {"filled_shells": {"Mn 3d": {"electrons_per_atom": 5.1, "centre_eV": -2.65, "lower_mark_eV": -5.0, "upper_mark_eV": -0.6}, "Nb 4d": {"electrons_per_atom": 2.5, "centre_eV": -4.74, "lower_mark_eV": -6.3, "upper_mark_eV": -2.3}, "V 3d": {"electrons_per_atom": 2.9, "centre_eV": -4.6, "lower_mark_eV": -6.1, "upper_mark_eV": -2.3}, "O 2p": {"electrons_per_atom": 4.8, "centre_eV": -3.7, "lower_mark_eV": -5.8, "upper_mark_eV": -1.8}}, "shares_within_0.3_eV_of_the_valence_band_top_percent": {"Mn 3d": 46, "O 2p": 40, "V 3d": 7, "Nb 4d": 2, "the rest": 4}, "shares_within_0.3_eV_of_the_conduction_band_bottom_percent": {"V 3d": 74, "O 2p": 18, "Nb 4d": 1, "Mn 3d": 1, "the rest": 4}, "shares_of_the_highest_filled_state_percent": {"Mn 3d": 47, "O 2p": 43, "V 3d": 3, "Nb 4d": 1, "the rest": 5}, "shares_of_the_lowest_empty_state_percent": {"V 3d": 76, "O 2p": 16, "Mn 3d": 1, "Nb 4d": 1, "the rest": 6}}, "structure": {"cell": {"a": 5.062, "b": 6.753, "c": 7.149, "alpha": 89.98, "beta": 110.82, "gamma": 111.92}, "sites": [["Mn", "1a", 0, 0, 0], ["Mn", "1a", 0.478, 0.9922, 0.494], ["Nb", "1a", 0.3577, 0.635, 0.0869], ["V", "1a", 0.1154, 0.3422, 0.4047], ["V", "1a", 0.6213, 0.3487, 0.8993], ["V", "1a", 0.8451, 0.6408, 0.5909], ["O", "1a", -0.0044, 0.5501, 0.8338], ["O", "1a", 0.1145, 0.1073, 0.3291], ["O", "1a", 0.1399, 0.7048, 0.5139], ["O", "1a", 0.3275, 0.2916, 0.9815], ["O", "1a", 0.3639, 0.8916, 0.1728], ["O", "1a", 0.4509, 0.4243, 0.65], ["O", "1a", 0.5106, 0.5519, 0.3519], ["O", "1a", 0.6108, 0.1113, 0.8222], ["O", "1a", 0.679, 0.7061, 0.0052], ["O", "1a", 0.821, 0.2776, 0.48], ["O", "1a", 0.8487, 0.8762, 0.6673], ["O", "1a", 0.9578, 0.4183, 0.1484]], "relaxed_in": "r²SCAN+U (U = 1.7 eV on Mn and 1 eV on V)", "starting_structure": "a calculated one from the Open Quantum Materials Database"}, "ground_state": {"method": "r²SCAN+U", "program": "our DFT code", "energy_above_hull_meV_per_atom": 18, "magnetic_order": "antiferromagnetic", "kind_of_order_is_decided_in_this_method": false}, "notes_on_the_results": {"notes": ["The remaining notes are on the crystal's structure and ground state.", "The magnetic order is undecided, since the lowest states are too close to rank with confidence.", "The gap depends on the order: in r²SCAN+U and on the same k-points, another state, with a net moment of 10.0 μB per formula unit, has a gap that is 0.27 eV narrower."]}, "run_times": {"this_property": ["Our DFT code, r²SCAN+U single point with density of states (36 atoms, 72 k-points, 540-point k-mesh for the density of states, spin-polarised): 8.0 min on 16 vCPUs (AMD EPYC)."]}}